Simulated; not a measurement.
{"formula": "Ba2LaFeO5", "space_group": "P2_1/c", "property": "band gap and magnetic moments under pressure", "method": {"name": "r²SCAN+U (U = 2.5 eV on Fe), from cells of slightly less and more volume with the shape and atoms relaxed, at 0 K", "program": "dft", "known_error": "In our tests of r²SCAN on nine mostly stiff crystals without moments, the gap's dE/d ln V was on average 1.0 eV from the measured one and its dE/dP 7 meV per GPa, though a soft crystal's error per GPa can be many times that, and those tests say nothing of a magnet's slopes."}, "notes": ["The remaining notes are on the crystal's structure and ground state.", "In our tests on oxides, the gap in r²SCAN with a U missed measured ones by 0.5 eV on average, and was about as often too wide as too narrow.", "r²SCAN+U can choose the wrong magnetic order, or give one to a crystal that really has none."], "caution": "Some of these results are doubtful; see the notes after them.", "values": {"gap_slope_with_pressure_meV_per_GPa": -12.5, "gap_slope_with_log_volume_eV": 0.86, "least_direct_gap_slope_with_log_volume_eV": 0.7, "log_moment_slope_with_log_volume": 0.02, "hydrostatic_bulk_modulus_GPa": 69.1}, "structure": {"cell": {"a": 7.789, "b": 6.21, "c": 14.976, "beta": 119.14}, "sites": [["Ba", "4e", 0.0997, 0.244, 0.1221], ["Ba", "4e", 0.351, 0.7446, 0.3141], ["La", "4e", 0.1792, 0.2387, 0.8846], ["Fe", "4e", 0.3358, 0.7248, 0.0781], ["O", "4e", 0.0264, 0.5222, 0.7683], ["O", "4e", 0.1281, 0.7134, 0.6067], ["O", "4e", 0.2772, 0.6129, 0.4614], ["O", "4e", 0.3146, 0.0725, 0.5456], ["O", "4e", 0.4122, 0.2188, 0.8105]], "relaxed_in": "r²SCAN+U (U = 2.5 eV on Fe)", "starting_structure": "a guess, made by putting other elements into another crystal's structure, and relaxing or resizing it with learned potentials"}, "ground_state": {"method": "r²SCAN+U", "program": "dft", "energy_above_hull_meV_per_atom": 4, "band_gap_eV": 3.31, "magnetic_order": "antiferromagnetic"}, "notes_on_the_results": {"notes": ["With 2% less and more volume (steps of 0.02 in ln V), and the shape and atoms relaxed, in the same magnetic order, the pressure changes by +1.48 and −1.28 GPa, which is a bulk modulus of 69.1 GPa. Each 1% of volume changes a by 0.48%, b by 0.35% and c by 0.27%, and the angles too.", "The r²SCAN+U gap changes by −19 meV when squeezed and by +16 meV when stretched, so dE/d ln V is 0.86 eV and dE/dP is −12.5 meV per GPa.", "The least direct gap changes by −15 meV when squeezed and by +13 meV when stretched, so its dE/d ln V is 0.70 eV and its dE/dP is −10.2 meV per GPa.", "The integral of the spin density's size, which is 0.56 μB per atom, changes by −0.05% when squeezed and by +0.04% when stretched, so d ln m/d ln V is 0.02.", "A slope of under 1 eV in the volume is within the method's error, so even its sign is unsure."]}, "run_times": {"this_property": ["r²SCAN+U relaxation in a fixed cell, 9 runs (36 atoms, 60 k-points, spin-polarised): from 86 s (4 steps) to 5.1 min (5 steps) on 16 vCPUs, summing to 25 min.", "r²SCAN+U single point with band energies, 3 runs (36 atoms, 60 k-points, bands at 40 k-points, spin-polarised): 68 s to 4.2 min each on 16 vCPUs, summing to 6.6 min.", "Together these used 8.4 vCPU-hours."]}}